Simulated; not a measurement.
{"formula": "BaZnPF", "space_group": "P4/nmm", "property": "point defect", "of": {"defect": "Zn on Ba's site"}, "method": {"name": "r²SCAN supercell at one k-point, searched from several starting structures in PBEsol, corrected for its size, and set against HSE06's band edges", "program": "VASP 6.6.1, with our DFT code for the band edges and the permittivity, and pydefect 0.10.1 for the correction"}, "notes": ["Charges from +2 to −2 were calculated, in a supercell of 64 atoms whose images lie 11.7 Å apart. There, at one mean-value k-point, away from Γ, VASP relaxed 17 defect structures with PBEsol, and then, with r²SCAN, the best at each charge that the defect held. A relaxation stops, often at its first step in the second functional, once it is predicted to gain under 4 meV more in the first or 8 meV in the second, and that gain is counted. One that runs out of steps may have up to 50 meV left. The size correction (after Kumagai and Oba) uses a static permittivity of 12.8 to 17.4 by axis.", "F₂ is taken as no richer than at 1000 K and 1 bar, and all else is at 0 K.", "An electron that might trap itself beside it wasn't sought. Only the nearest neighbours are listed, so longer bonds may be left out."], "structure": {"origin_choice": 2, "cell": {"a": 4.141, "c": 9.497}, "sites": [["Ba", "2c", 0.25, 0.25, 0.3312], ["Zn", "2a", 0.75, 0.25, 0], ["P", "2c", 0.25, 0.25, 0.8531], ["F", "2b", 0.75, 0.25, 0.5]], "relaxed_in": "r²SCAN", "starting_structure": "a measured one from the Crystallography Open Database"}, "values": {"host_band_gap_eV": 1.23, "stable_charges": [0], "transition_levels": [], "formation_energy_with_fermi_level_at_valence_band_top_eV": {"0": 2.44, "-1": 3.82, "-2": 5.05}, "formation_energy_with_fermi_level_in_mid_gap_eV": 2.44, "growth_for_these_energies": {"favours_the_defect": "most", "chemical_potentials_from_elements_at_0_K_eV": {"Zn": -0.01, "Ba": -2.96}, "in_equilibrium_with": ["solid BaF₂ from the Materials Project", "solid Zn₃P₂ from the Materials Project"]}, "opposite_growth": {"chemical_potentials_from_elements_at_0_K_eV": {"Zn": -0.13, "Ba": -1.33}, "in_equilibrium_with": ["solid BaF₂ from the Materials Project", "solid Ba₂ZnP₂ (structure by analogy)"], "adds_to_formation_energy_eV": 1.76}}, "ground_state": {"method": "r²SCAN", "program": "our DFT code", "energy_above_hull_meV_per_atom": 0, "magnetic_order": "none"}, "notes_on_the_results": {"notes": ["Aligned by the mean electrostatic potential, HSE06's valence-band top lies 0.29 eV below r²SCAN's, and its conduction-band bottom 0.20 eV above r²SCAN's, whose gap is 0.74 eV with the supercell's settings. Unless it is said below, a deep level stays put while those edges move, so its depth changes by that edge's shift.", "The defect is neutral at every Fermi level, with no level in the gap. No negative state was found to be stable in the gap (though the crossing (0/−1) lies only 0.15 eV inside the conduction band).", "At a charge of 0, it has 1 F at 2.06 Å and 2 P at 2.36 Å, where Ba had 4 F at 2.62 Å and 4 P at 3.41 Å (of which 2 P are now 4.09 to 4.12 Å away and 3 F are now 3.37 to 4.18 Å away), and lies 1.4 Å off the site.", "At a charge of −2 it or the atoms near it can rearrange, but the best such structure that was found misses being stable by 0.16 eV where it comes nearest: it has 4 F at 2.99 Å, 4 P at 3.35 Å and 4 Zn at 3.49 to 3.53 Å, where Ba had 4 F at 2.62 Å and 4 P at 3.41 Å.", "The remaining notes are on the crystal's structure and ground state.", "At its size, the gap in r²SCAN is typically 20 to 40% too narrow, by our tests, and can be under half the real one."], "on_the_method": {"known_error": "This sort of defect wasn't checked systematically, but donors' levels deeper than 0.1 eV were 0.4 eV from measured ones on average, and anion vacancies' 0.6 eV; formation energies were 0.5 eV off for Schottky and Frenkel pairs, nearly all in halides, and a like calculation of neutral oxygen vacancies was 0.8 eV off."}}, "run_times": {"this_property": ["Our DFT code, r²SCAN single point (8 atoms, 64 k-points): 8 s on 4 vCPUs (AMD EPYC).", "Our DFT code, HSE06 single point (8 atoms, 147 k-points): 25 s on 16 vCPUs (Intel Xeon).", "Our DFT code, r²SCAN single point with band energies (8 atoms, 147 k-points, bands at 4 k-points): 6 s on 4 vCPUs (Intel Xeon).", "Our DFT code, r²SCAN DFPT Γ-point phonons, permittivity and Born charges with their ground state (8 atoms, 256 k-points, further k-points of its own for the field's response): 48 s on 16 vCPUs (AMD EPYC).", "pydefect, finite-size charge corrections, 17 runs: 2 to 4 s each on 4 vCPUs, summing to 38 s.", "Its runs, timed or not, include those on the perfect crystal, and any on an element, but not those behind its hull of competing phases."]}}